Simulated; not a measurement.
{"formula": "MnTi2(PO4)3", "space_group": "R-3c", "property": "a calculation that gave no result", "of": {"calculation": "the dielectric response"}, "method": {"name": "the dielectric response, for the crystal as relaxed in r²SCAN+U (U = 1.7 eV on Mn and 1.4 eV on Ti)", "program": "dft"}, "notes": ["The remaining notes are on the crystal's structure and ground state.", "In our tests on oxides, the gap in r²SCAN with a U missed measured ones by 0.5 eV on average, and was about as often too wide as too narrow.", "r²SCAN+U can choose the wrong magnetic order, or give one to a crystal that really has none."], "caution": "The crystal's structure or ground state is in some doubt; see the notes after the results.", "structure": {"cell": {"a": 8.623, "c": 20.936}, "sites": [["Mn", "6b", 0, 0, 0], ["Ti", "12c", 0, 0, 0.1445], ["P", "18e", 0.2934, 0, 0.25], ["O", "36f", -0.003, 0.1914, 0.1901], ["O", "36f", 0.0196, 0.1856, 0.9219]], "relaxed_in": "r²SCAN+U (U = 1.7 eV on Mn and 1.4 eV on Ti)", "starting_structure": "a calculated one from the Materials Project"}, "ground_state": {"method": "r²SCAN+U", "program": "dft", "energy_above_hull_meV_per_atom": 1, "magnetic_order": "ferrimagnetic", "kind_of_order_is_decided_in_this_method": false}, "notes_on_the_results": {"notes": ["It stopped with an error.", "Perturbation theory here doesn't take r²SCAN+U with spin. So this calculation moves atoms for the vibrations and the Born charges, and takes the electronic permittivity from HSE06, or failing that from PBEsol. It also repeats the whole in PBEsol, for comparison. But where the gap on the k-mesh is under 0.3 eV, it first relaxes the crystal again, with a U or in PBEsol, and in PBEsol perturbation theory gives everything.", "The remaining notes are on the crystal's structure and ground state.", "The magnetic order is undecided, since the lowest states are too close to rank with confidence."]}, "run_times": {"this_calculation": ["PBEsol+U single point, 2 runs (36 atoms, 3×3×3 k-mesh, spin-polarised): 52 to 53 s each on 4 vCPUs (Intel Xeon).", "PBEsol+U single point, 2 runs (36 atoms, spin-polarised): 17 s (128 k-points) and 62 s (108 k-points) on 16 vCPUs.", "PBEsol+U search for the lowest filling of the orbitals (36 atoms, 9 k-points, spin-polarised, light settings): 5.8 min on 4 vCPUs (Intel Xeon).", "PBEsol+U relaxation (36 atoms, 50 k-points, spin-polarised, 7 steps): 75 s on 16 vCPUs (AMD EPYC).", "PBEsol+U single point with band energies, 3 runs (36 atoms, 108 k-points, spin-polarised): from 34 s (bands at 24 k-points) to 69 s (bands at 51 k-points) on 16 vCPUs, summing to 2.8 min.", "PBEsol+U DFPT Γ-point phonons, permittivity and Born charges with their ground state, stopped by an error (36 atoms, 108 k-points, spin-polarised): 3.2 h on 32 vCPUs (Intel Xeon).", "Together these used 103 vCPU-hours."]}}